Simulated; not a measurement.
{"formula": "HfWCr4", "space_group": "F-43m", "property": "orbital make-up of the electronic states", "method": {"name": "r²SCAN, with Löwdin's projections of the states", "program": "our DFT code", "known_error": "In our tests on 61 crystals, our DFT code and VASP agreed within 0.05 eV on a centre and 1 point on a share nine times in ten, but another choice of orbitals often changes a share by 10 to 60% of itself, and typically moves a centre by 0.1 eV, or by 0.3 for an early metal's d and 0.7 for a metal's p."}, "notes": ["Our DFT code projects the states on free atoms' orbitals, made orthogonal by Löwdin's method, and our own script averages over energy, so counts and shares are approximate.", "A shell's centre is the mean energy of the middle 80% of its filled states, over all its element's atoms, and its marks are the means around their 10% and 90% points. Its count includes its share of the bonds, so a formally empty shell has one too.", "Energies are from the Fermi level, and states are counted down to −17 eV. A shell may have gaps between its marks, so its centre is a mean and needn't be a level. Weight in a distant band can pull a mark far out, and the centre too.", "Densities of states are of both spins, and are converged to about 5%, except beside narrow peaks and in dips. Those at the Fermi level are averaged over about 0.1 eV, so beside a steep edge they take in its tail.", "The rest of the states lies in shells that aren't named, such as most elements' outer s, or in no orbital, as between the atoms. Most metals' empty p shells aren't projected on, so their neighbours' counts and shares take in part of that weight.", "These states are calculated without spin–orbit coupling, which would split Hf 5d and W 5d.", "The remaining notes are on the crystal's structure and ground state.", "r²SCAN puts the magnetic metals Cr, Fe and Co too low in energy beside many of their compounds, so one that has been made can seem unstable, most of all where that element is among its competing phases."], "structure": {"cell": {"a": 6.903}, "sites": [["Hf", "4a", 0, 0, 0], ["W", "4c", 0.25, 0.25, 0.25], ["Cr", "16e", 0.6244, 0.6244, 0.6244]], "relaxed_in": "r²SCAN", "starting_structure": "a calculated one from the Alexandria database"}, "values": {"filled_shells": {"Hf 5d": {"electrons_per_atom": 3.0, "centre_eV": -2.53, "lower_mark_eV": -4.6, "upper_mark_eV": -1.0}, "W 5d": {"electrons_per_atom": 4.9, "centre_eV": -2.58, "lower_mark_eV": -4.3, "upper_mark_eV": -1.2}, "Cr 3d": {"electrons_per_atom": 5.2, "centre_eV": -2.2, "lower_mark_eV": -4.1, "upper_mark_eV": -0.8}}, "states_at_the_fermi_level_per_eV_per_atom": 0.8, "mean_states_per_eV_per_atom_in_ranges_from_the_fermi_level": {"−1.5 to 0 eV": 0.83, "−0.3 to 0 eV": 0.65, "0 to 0.3 eV": 1.21, "0 to 1.5 eV": 1.36}, "shares_at_the_fermi_level_percent": {"Cr 3d": 72, "W 5d": 12, "Hf 5d": 9, "the rest": 7}, "states_at_the_fermi_level_per_eV_per_atom_of_its_element": {"Hf 5d": 0.46, "W 5d": 0.59, "Cr 3d": 0.86}}, "ground_state": {"method": "r²SCAN", "program": "our DFT code", "energy_above_hull_meV_per_atom": 213, "magnetic_order": "none"}, "notes_on_the_results": {"notes": ["Within 1.5 eV of the Fermi level the density of states, per eV and atom and averaged over about 0.1 eV, is highest (2.13) at +0.30 eV. It stays above half of that from +0.18 to +0.53 eV. Within 1.5 eV of the Fermi level it is lowest (0.27) at −0.90 eV."]}, "run_times": {"this_property": ["Our DFT code, r²SCAN single point with density of states (6 atoms, 9×9×9 k-mesh, 17×17×17 k-mesh for the density of states): 41 s on 4 vCPUs (AMD EPYC)."]}}